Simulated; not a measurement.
{"formula": "LaYTi2O6", "space_group": "Pmc2_1", "property": "electric field gradients and quadrupole couplings", "method": {"name": "r²SCAN+U (U = 1.4 eV on Ti)", "program": "dft", "known_error": "In our tests on 74 crystals, none a known magnet or with a U, 83 quadrupole couplings lay typically 10% from the measured ones, but small ones can be far off, and in four salts with nearly degenerate d orbitals Fe's Mössbauer splittings were mostly 1.6 to 3 times too large."}, "notes": ["The gradients are for atoms at rest. Vzz is the tensor's principal value of largest size. A coupling is the size of eQVzz/h, for the isotope's tabulated quadrupole moment Q (Stone, IAEA, INDC(NDS)-0833, 2021). A site's number counts its element's sites in the structure's order.", "The gradients are those of the magnetic state, whose order, uneven filling of the orbitals or slight distortion can give a site a gradient or an asymmetry that the structure's symmetry forbids. Where it makes a site's atoms differ, the largest is given. An NQR line leaves out the hyperfine field of that order, which would split it.", "The remaining notes are on the crystal's structure and ground state.", "r²SCAN+U can choose the wrong magnetic order, or give one to a crystal that really has none.", "A U can give moments to a compound with one d electron that really has none, as it does the metal SrVO₃, and VO₂, whose ions really pair."], "caution": "Some of these results are doubtful; see the notes after them.", "structure": {"cell": {"a": 7.805, "b": 5.46, "c": 5.706}, "sites": [["La", "2a", 0, 0.2354, 0], ["Y", "2b", 0.5, 0.2672, 0.1335], ["Ti", "4c", 0.2578, 0.2468, 0.5612], ["O", "2a", 0, 0.3364, 0.5762], ["O", "2b", 0.5, 0.1271, 0.5197], ["O", "4c", 0.2109, 0.055, 0.2524], ["O", "4c", 0.3115, 0.4508, 0.8683]], "relaxed_in": "r²SCAN+U (U = 1.4 eV on Ti)", "starting_structure": "a calculated one from the Materials Project"}, "values": {"sites": {"La": {"Vzz_1e21_V_per_m2": -10.5, "asymmetry": 0.58, "Vzz_axis": "at 58° to its shortest bond (to O)", "isotope": "139La", "quadrupole_coupling_size_MHz": 52.1, "highest_NQR_line_MHz": 10.8}, "Y": {"Vzz_1e21_V_per_m2": -6.09, "asymmetry": 0.44}, "Ti": {"Vzz_1e21_V_per_m2": 6.47, "asymmetry": 0.75, "isotope": "49Ti", "quadrupole_coupling_size_MHz": 38.6, "highest_NQR_line_MHz": 7.78}, "O1": {"Vzz_1e21_V_per_m2": 1.53, "asymmetry": 0.86, "isotope": "17O", "quadrupole_coupling_size_MHz": 0.946, "highest_NQR_line_MHz": 0.256}, "O2": {"Vzz_1e21_V_per_m2": -1.66, "asymmetry": 0.04, "isotope": "17O", "quadrupole_coupling_size_MHz": 1.03, "highest_NQR_line_MHz": 0.308}, "O3": {"Vzz_1e21_V_per_m2": -2.24, "asymmetry": 0.32, "isotope": "17O", "quadrupole_coupling_size_MHz": 1.39, "highest_NQR_line_MHz": 0.408}, "O4": {"Vzz_1e21_V_per_m2": -1.3, "asymmetry": 0.74, "isotope": "17O", "quadrupole_coupling_size_MHz": 0.806, "highest_NQR_line_MHz": 0.222}}}, "ground_state": {"method": "r²SCAN+U", "program": "dft", "energy_above_hull_meV_per_atom": 12, "magnetic_order": "antiferromagnetic"}, "notes_on_the_results": {"notes": ["Where the asymmetry is near 1, Vzz's sign and axis say little.", "The remaining notes are on the crystal's structure and ground state.", "The electrons with a U may settle in several states, and this is the lowest that a search found in this cell."]}, "run_times": {"this_property": ["r²SCAN+U single point with electric field gradients (40 atoms, 80 k-points, spin-polarised): 46 s on 16 vCPUs (AMD EPYC)."]}}